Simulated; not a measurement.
{"material": "amorphous Y₀.₈Al₀.₂O₁.₅ on Ge", "family": "amorphous insulators on silicon, germanium and other cubic channels", "design": {"channel": "Ge", "host": "Y", "guest": "Al", "share": 0.2, "nitrogen": 0}, "what": "one cell of amorphous Y₀.₈Al₀.₂O₁.₅", "formula": "Al8Y32O60", "method": "Quenched from the melt with the learned potential PET-MAD, which also gave the vibrations, and relaxed with its cell in r²SCAN (our DFT code). The gap with vibrations is from one snapshot, so its difference from the gap at rest is noisy. A gap is at Γ. It passes over one filled level for every 20 anions, and up to as many empty ones that are spread over fewer than ten atoms. The optical permittivity is from r²SCAN in VASP.", "check_against_measurements": {"summary": "This method failed its check, against internal photoemission from one group on 12 channels and photoemission from seven groups on silicon. Between channels, a change in the insulator's conduction edge over the channel's valence edge was 0.68 eV off (root mean square), where 0.5 was allowed and predicting no change gives 0.70. A change of insulator was 0.69 eV off for electrons, against 0.64, and 0.87 for holes, against 0.92. Without silica, both were about twice as far off as predicting no change. Against internal photoemission, the conduction edges of insulators other than silica lay 0.5 eV too low on silicon, on average, and 0.5 eV too high on germanium. Barriers for holes were 0.7 eV too high on average, and Al₂O₃'s and HfO₂'s on silicon 0.9 to 2.3 eV too high. Nine of the alloy channels weren't compared, SiGe among them. The channel's gap, which the barrier for electrons subtracts, is unchecked, as are the density, the permittivity and the bonds.", "properties": {}}, "caveats": ["By our own rule, a cell is partly crystallised if its cations' strongest Bragg peak is over half a perfect crystal's. Glassy ones have 0.15 to 0.4 of it, and some lie between.", "The hybrid's gaps of these glasses can miss those of real films by about 2 eV either way. Silica's is 9.9 eV against a measured 8.9 (Afanas'ev and Stesmans, 2000)."], "quench_ps": 13.8, "partly_crystallised": false, "density_g_cm3": 4.647, "optical_permittivity_zz": 3.546, "gap_ev": {"r2scan": 4.432, "hse06": 5.423, "dielectric_dependent_pbe0": 6.451, "dielectric_dependent_pbe0_with_vibrations": 6.2}, "cations": {"Al": {"anions_around": 4.125, "median_bond_angstrom": 1.768}, "Y": {"anions_around": 6.375, "median_bond_angstrom": 2.288}}, "largest_force_left_ev_angstrom": 0.049, "structure_from_learned_potential": {"lattice_angstrom": [[11.327, 0.0, 0.0], [0.0, 11.327, 0.0], [0.0, 0.0, 11.327]], "sites_fractional": [["Y", 0.333, 0.8554, 0.4394], ["Y", 0.5649, 0.6759, 0.8214], ["O", 0.4465, 0.2637, 0.1406], ["Al", 0.1617, 0.3802, 0.5238], ["Al", 0.6085, 0.8833, 0.2642], ["O", 0.8235, 0.1391, 0.0966], ["Y", 0.8876, 0.1966, 0.5979], ["Al", 0.5566, 0.9384, 0.9896], ["O", 0.6234, 0.3651, 0.9726], ["O", 0.0361, 0.2905, 0.5076], ["Y", 0.367, 0.0932, 0.2129], ["O", 0.5796, 0.0784, 0.9244], ["Y", 0.5576, 0.3114, 0.7923], ["Y", 0.7888, 0.473, 0.9523], ["O", 0.1321, 0.1766, 0.9669], ["O", 0.3657, 0.5161, 0.2153], ["O", 0.4668, 0.9703, 0.5936], ["Y", 0.6218, 0.2043, 0.0834], ["O", 0.7619, 0.827, 0.2074], ["O", 0.8543, 0.1501, 0.3848], ["Y", 0.0923, 0.32, 0.1079], ["Y", 0.097, 0.7887, 0.9094], ["Y", 0.873, 0.9474, 0.0826], ["O", 0.6533, 0.6348, 0.4921], ["O", 0.0574, 0.7435, 0.2833], ["O", 0.2801, 0.2948, 0.4794], ["O", 0.2558, 0.1359, 0.6977], ["O", 0.8153, 0.803, 0.5094], ["Y", 0.3833, 0.742, 0.0721], ["O", 0.4496, 0.849, 0.9184], ["Y", 0.383, 0.3418, 0.3202], ["O", 0.6932, 0.2566, 0.2538], ["Al", 0.1816, 0.0298, 0.9772], ["O", 0.8421, 0.9929, 0.8803], ["Al", 0.8117, 0.6542, 0.4799], ["Y", 0.3506, 0.5806, 0.6378], ["Y", 0.8259, 0.7906, 0.833], ["Y", 0.0548, 0.6144, 0.6909], ["O", 0.2022, 0.6848, 0.0359], ["Y", 0.1017, 0.0013, 0.6798], ["O", 0.3861, 0.3113, 0.8614], ["O", 0.9661, 0.2966, 0.2542], ["Y", 0.633, 0.4532, 0.5563], ["Y", 0.9266, 0.4269, 0.4112], ["Y", 0.4964, 0.6266, 0.3447], ["Y", 0.0844, 0.1489, 0.3676], ["O", 0.4628, 0.1623, 0.3735], ["O", 0.5172, 0.8219, 0.3835], ["O", 0.464, 0.6001, 0.9686], ["O", 0.2349, 0.6909, 0.7426], ["O", 0.4681, 0.732, 0.6619], ["O", 0.998, 0.8016, 0.7429], ["O", 0.7639, 0.2295, 0.7836], ["O", 0.9865, 0.003, 0.2559], ["O", 0.0083, 0.0427, 0.5203], ["O", 0.7549, 0.5934, 0.093], ["O", 0.5051, 0.4482, 0.4223], ["Y", 0.868, 0.9562, 0.4117], ["Al", 0.6874, 0.7296, 0.1033], ["O", 0.2845, 0.9814, 0.0822], ["O", 0.0618, 0.9469, 0.0331], ["Y", 0.6225, 0.8473, 0.5501], ["O", 0.7764, 0.3371, 0.5089], ["O", 0.2301, 0.8948, 0.5913], ["O", 0.2176, 0.2334, 0.2353], ["O", 0.936, 0.3535, 0.9843], ["Y", 0.6549, 0.168, 0.4313], ["Y", 0.145, 0.8962, 0.2105], ["O", 0.2118, 0.4231, 0.982], ["O", 0.3031, 0.777, 0.2527], ["O", 0.5253, 0.4916, 0.7159], ["O", 0.185, 0.4452, 0.6645], ["O", 0.0363, 0.5873, 0.8799], ["O", 0.6736, 0.8285, 0.984], ["O", 0.7499, 0.052, 0.5811], ["O", 0.5439, 0.9789, 0.1458], ["O", 0.0644, 0.5226, 0.1436], ["O", 0.6749, 0.9826, 0.3656], ["Y", 0.9221, 0.6553, 0.1829], ["Y", 0.9131, 0.182, 0.903], ["O", 0.5523, 0.2409, 0.6112], ["O", 0.7461, 0.6108, 0.8271], ["O", 0.5542, 0.7353, 0.181], ["O", 0.3302, 0.6492, 0.4545], ["Y", 0.3891, 0.1481, 0.5616], ["O", 0.0179, 0.1782, 0.7449], ["Y", 0.6904, 0.0437, 0.7635], ["Y", 0.3549, 0.8734, 0.7354], ["Y", 0.2026, 0.2831, 0.8063], ["Al", 0.8397, 0.2064, 0.2403], ["O", 0.8443, 0.5868, 0.3427], ["O", 0.667, 0.85, 0.7419], ["O", 0.2407, 0.0079, 0.3446], ["O", 0.2017, 0.945, 0.8481], ["Al", 0.1278, 0.5512, 0.0001], ["O", 0.1206, 0.4898, 0.4212], ["O", 0.9199, 0.7678, 0.0116], ["Y", 0.4087, 0.4243, 0.0231], ["Y", 0.1995, 0.6102, 0.2917], ["O", 0.9039, 0.5653, 0.5707]]}, "structure_after_r2scan": {"lattice_angstrom": [[11.439, 0.154, -0.113], [0.154, 11.206, -0.25], [-0.113, -0.25, 11.217]], "sites_fractional": [["Y", 0.3292, 0.8573, 0.4366], ["Y", 0.5571, 0.6707, 0.83], ["O", 0.4414, 0.2596, 0.1465], ["Al", 0.1653, 0.383, 0.5325], ["Al", 0.6057, 0.8851, 0.2606], ["O", 0.8161, 0.1425, 0.0987], ["Y", 0.8968, 0.2035, 0.6004], ["Al", 0.5569, 0.9339, 0.9802], ["O", 0.6104, 0.3626, 0.9818], ["O", 0.0457, 0.2915, 0.5031], ["Y", 0.3588, 0.0989, 0.2187], ["O", 0.5826, 0.0735, 0.9232], ["Y", 0.5529, 0.3084, 0.7936], ["Y", 0.7802, 0.4505, 0.9352], ["O", 0.1364, 0.1774, 0.9738], ["O", 0.3719, 0.5102, 0.2237], ["O", 0.4438, 0.953, 0.5835], ["Y", 0.6145, 0.2002, 0.0861], ["O", 0.7588, 0.8281, 0.2034], ["O", 0.8537, 0.1613, 0.3836], ["Y", 0.0966, 0.3264, 0.114], ["Y", 0.0892, 0.7902, 0.9041], ["Y", 0.8692, 0.9469, 0.0805], ["O", 0.6628, 0.655, 0.4766], ["O", 0.0567, 0.7426, 0.2808], ["O", 0.309, 0.3383, 0.5055], ["O", 0.2421, 0.1352, 0.6815], ["O", 0.821, 0.8154, 0.5096], ["Y", 0.3808, 0.752, 0.0719], ["O", 0.4478, 0.8447, 0.911], ["Y", 0.4045, 0.3505, 0.3376], ["O", 0.6848, 0.2651, 0.2608], ["Al", 0.1817, 0.0271, 0.9777], ["O", 0.8394, 0.9902, 0.8806], ["Al", 0.8182, 0.6681, 0.4667], ["Y", 0.3638, 0.5545, 0.619], ["Y", 0.8202, 0.7825, 0.8202], ["Y", 0.0663, 0.611, 0.6769], ["O", 0.2014, 0.6936, 0.0321], ["Y", 0.0998, 0.9965, 0.6733], ["O", 0.3837, 0.3034, 0.8584], ["O", 0.9605, 0.3038, 0.2523], ["Y", 0.671, 0.5003, 0.5895], ["Y", 0.9248, 0.4293, 0.4189], ["Y", 0.5029, 0.6266, 0.3439], ["Y", 0.075, 0.1451, 0.3608], ["O", 0.4622, 0.1649, 0.3836], ["O", 0.5133, 0.8271, 0.3747], ["O", 0.4542, 0.5976, 0.9698], ["O", 0.2444, 0.6774, 0.7251], ["O", 0.4772, 0.7118, 0.6595], ["O", 0.9933, 0.796, 0.737], ["O", 0.7662, 0.2485, 0.8072], ["O", 0.9806, 0.9982, 0.2517], ["O", 0.0081, 0.0473, 0.5145], ["O", 0.7599, 0.5891, 0.0751], ["O", 0.5234, 0.4606, 0.4499], ["Y", 0.8639, 0.9621, 0.4082], ["Al", 0.6872, 0.7245, 0.0985], ["O", 0.2822, 0.9739, 0.0847], ["O", 0.0571, 0.9555, 0.0281], ["Y", 0.62, 0.8515, 0.5431], ["O", 0.7751, 0.3463, 0.5268], ["O", 0.2161, 0.875, 0.5841], ["O", 0.2157, 0.2418, 0.2531], ["O", 0.9369, 0.3553, 0.9902], ["Y", 0.6566, 0.1788, 0.4425], ["Y", 0.1415, 0.8893, 0.2045], ["O", 0.2144, 0.4195, 0.9832], ["O", 0.2978, 0.7718, 0.2514], ["O", 0.5275, 0.4813, 0.7182], ["O", 0.1728, 0.4344, 0.6819], ["O", 0.0477, 0.5886, 0.8712], ["O", 0.6691, 0.8141, 0.9734], ["O", 0.7651, 0.064, 0.5803], ["O", 0.5416, 0.9752, 0.1397], ["O", 0.0786, 0.527, 0.1423], ["O", 0.6695, 0.9872, 0.3693], ["Y", 0.9264, 0.6498, 0.171], ["Y", 0.9187, 0.1752, 0.9134], ["O", 0.5586, 0.1869, 0.6383], ["O", 0.7365, 0.5927, 0.8007], ["O", 0.5565, 0.7308, 0.1757], ["O", 0.338, 0.6484, 0.4488], ["Y", 0.388, 0.1427, 0.567], ["O", 0.0149, 0.1747, 0.7516], ["Y", 0.6929, 0.0546, 0.7591], ["Y", 0.3458, 0.8499, 0.7269], ["Y", 0.1989, 0.2822, 0.8098], ["Al", 0.8319, 0.2185, 0.2411], ["O", 0.8566, 0.5893, 0.3342], ["O", 0.6663, 0.8606, 0.7345], ["O", 0.2342, 0.0102, 0.3431], ["O", 0.2008, 0.9413, 0.8442], ["Al", 0.1358, 0.5543, 0.9951], ["O", 0.1138, 0.5094, 0.4532], ["O", 0.9195, 0.7678, 0.0053], ["Y", 0.408, 0.4216, 0.0282], ["Y", 0.201, 0.6093, 0.3019], ["O", 0.8832, 0.5702, 0.5708]]}, "run_times": ["r²SCAN and HSE06 on the channel's crystal in our DFT code (8 atoms): 44 s on 16 vCPUs (Intel Xeon).", "melt, quench and vibrations of the glass with PET-MAD, 6 runs (100 atoms): 1,628 to 1,835 s each on 4 vCPUs (AMD EPYC, Intel Xeon).", "r²SCAN relaxation of the glass in our DFT code, 6 runs (100 atoms): 88 to 340 s each on 16 vCPUs (AMD EPYC, Intel Xeon).", "levels of the glass in our DFT code, once with HSE06 and twice with dielectric-dependent PBE0, 6 runs (100 atoms): 212 to 380 s each on 16 vCPUs (AMD EPYC, Intel Xeon).", "melt and quench of the insulator on the channel with PET-MAD, 10 runs (229 atoms): 599 to 1,861 s each on 16 vCPUs (AMD EPYC, Intel Xeon).", "r²SCAN relaxation of the stack in our DFT code, 10 runs (229 atoms): 166 to 407 s each on 16 vCPUs (AMD EPYC, Intel Xeon)."]}